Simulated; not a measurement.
{"material": "AlN with Zn on 25% of the cation sites and Ta on 12.5% of the cation sites, stress-free", "series": ["AlN with 12 X on cation sites and 6 Ta on cation sites, in a cell of 48 formula units, stress-free: the element X changes", "AlN with 12 Zn on cation sites and 6 X on cation sites, in a cell of 48 formula units, stress-free: the element X changes", "AlN with 2n Zn on cation sites and n Ta on cation sites, in a cell of 48 formula units, stress-free: the number n changes"], "method": "Plane-wave PAW DFT in our DFT code, with static nuclei, in a neutral periodic cell of 48 formula units, Al30Zn12Ta6N48. Structures were searched with the learned potential PET-MAD, which also proposed the steps, and relaxed on r²SCAN+rVV10's forces at the k-point (¼, ¼, ¼). Values in r²SCAN, PBEsol and LDA are each relaxed again in that functional, on its own lattice, and HSE06's are single points on the r²SCAN+rVV10 structures. Energies, gaps and charges are taken on four k-points that include Γ, after a search for lower electronic states, which also tries spin in the main method, and in the others if the gap is narrow. A gap is between the last filled and the first empty level there, a defect's included. The smooth cutoff is centred at 570 eV, or 510 eV in HSE06. The cell's size and c/a are free, and it keeps its hexagonal or cubic shape. The cations are in one fixed quasi-random arrangement. Coordinations are Hoppe's effective ones, with their weighted bond lengths. The layered structure is the wurtzite's own cell, relaxed with each column's mean buckling held at zero, so it needn't be a minimum. Rock salt and zinc blende have a quasi-random arrangement of their own. Two cells' levels are lined up by the mean electrostatic potential at their N atoms. There is no vibrational, surface or interface energy.", "known_errors": ["The checks against measurements give mean differences, for r²SCAN+rVV10 unless another method is named. Our marks were set beforehand. A value's is in brackets, and changes between compositions or stresses have to be within 50% of their size, with 80% going the right way.", "The lattice constant a, against AlScN and GaScN films: 0.8% off on 13 values (mark 1%); the changes are 31% off; 9 of 9 go the right way. This met our marks.", "The ratio c/a, against AlScN, AlBN, GaScN and ZnMgO films: 0.9% off on 20 values (mark 1.5%); the changes are 33% off; 12 of 12 go the right way. This met our marks.", "The HSE06 gap, against AlScN, AlBN, AlYN and ZnMgO films: 12% off on 13 values (mark 10%); the changes are 39% off; 7 of 8 go the right way. This missed our marks.", "The dopant's share past which rock salt is lower than wurtzite, against where it first appears in films: 33% off on 4 values (mark 25%). This missed our marks. It's 49% against 35 to 40% in AlScN, 37% against 58% in ZnMgO, and 19% against 30% in AlCrN.", "Other dopants weren't checked, nor the effects of vacancies or strain.", "VASP's r²SCAN+rVV10 differs by 1% on 7 energies (of 339 meV per formula unit on average).", "In undoped crystals, on 33 energies (of 350 meV per formula unit on average), the differences from the RPA are 3% for r²SCAN+rVV10, 5% for r²SCAN, 9% for PBEsol, 6% for LDA and 4% for HSE06.", "A doped cell's stress-free phases are searched twice, the second time harder. So a lower form may remain.", "Another quasi-random arrangement of the dopants changed 36 energies between phases by 5% on average, and 27 meV per formula unit at most."], "energy_over_the_wurtzite_phase_meV_per_formula_unit": {"layered hexagonal (held flat)": {"r²SCAN+rVV10": 161.6, "r²SCAN": 172.5, "PBEsol": 133.5, "LDA": 131.5, "HSE06": 159.6, "methods_agree_on_the_sign": "yes"}, "rock salt": {"r²SCAN+rVV10": 305.1, "r²SCAN": 352.3, "PBEsol": 238.8, "LDA": 232.0, "HSE06": 310.7, "methods_agree_on_the_sign": "yes"}, "zinc blende": {"r²SCAN+rVV10": 62.8, "r²SCAN": 62.7, "PBEsol": 57.0, "LDA": 59.2, "HSE06": 69.6, "methods_agree_on_the_sign": "yes"}}, "lowest_of_these": {"r²SCAN+rVV10": "wurtzite", "r²SCAN": "wurtzite", "PBEsol": "wurtzite", "LDA": "wurtzite", "HSE06": "wurtzite"}, "changes": {"from": "AlN, stress-free", "the layered hexagonal (held flat) phase's energy over the wurtzite phase's, in meV per formula unit": {"r²SCAN+rVV10": -55.8, "r²SCAN": -54.9, "PBEsol": -51.2, "LDA": -49.7, "HSE06": -56.3, "methods_agree_on_the_sign": "yes"}, "the rock salt phase's energy over the wurtzite phase's, in meV per formula unit": {"r²SCAN+rVV10": 4.2, "r²SCAN": 10.1, "PBEsol": 30.1, "LDA": 38.0, "HSE06": 20.3, "methods_agree_on_the_sign": "yes"}, "the zinc blende phase's energy over the wurtzite phase's, in meV per formula unit": {"r²SCAN+rVV10": 14.9, "r²SCAN": 14.4, "PBEsol": 12.5, "LDA": 14.1, "HSE06": 17.3, "methods_agree_on_the_sign": "yes"}, "the wurtzite phase's gap, in eV": {"r²SCAN+rVV10": -3.45, "r²SCAN": -3.44, "PBEsol": -2.92, "LDA": -3.28, "HSE06": -3.33, "methods_agree_on_the_sign": "yes"}, "the wurtzite phase's last filled and first empty levels, in eV": {"HSE06": [1.83, -1.5]}}, "phases": {"wurtzite": {"search": "PET-MAD relaxed 51 starts, of which 51 kept this phase, and r²SCAN+rVV10 refined 2.", "r²SCAN+rVV10": {"a_A": 3.187, "c_A": 5.076, "c_over_a": 1.593, "mean_u": 0.3824, "least_and_most_buckling_of_a_column_A": [0.46, 0.7], "volume_per_cation_site_A3": 22.33, "by_element": {"Al": {"coordination": 3.9, "bond_A": 1.892, "bader_charge_e": 2.5}, "Ta": {"coordination": 3.9, "bond_A": 1.947, "bader_charge_e": 2.51}, "Zn": {"coordination": 3.8, "bond_A": 2.016, "bader_charge_e": 1.11}, "N": {"coordination": 3.8, "bond_A": 1.925, "bader_charge_e": -2.15}}}, "r²SCAN": {"a_A": 3.193, "c_A": 5.088}, "PBEsol": {"a_A": 3.192, "c_A": 5.078}, "LDA": {"a_A": 3.165, "c_A": 5.032}, "gap_eV": {"r²SCAN+rVV10": 1.44, "r²SCAN": 1.46, "PBEsol": 1.19, "LDA": 1.14, "HSE06": 2.3}}, "layered hexagonal (held flat)": {"r²SCAN+rVV10": {"a_A": 3.355, "c_A": 4.343, "c_over_a": 1.294, "mean_u": 0.5, "least_and_most_buckling_of_a_column_A": [0.0, 0.0], "volume_per_cation_site_A3": 21.17, "by_element": {"Al": {"coordination": 4.3, "bond_A": 1.946, "bader_charge_e": 2.52}, "Ta": {"coordination": 4.6, "bond_A": 2.002, "bader_charge_e": 2.55}, "Zn": {"coordination": 4.3, "bond_A": 2.054, "bader_charge_e": 1.15}, "N": {"coordination": 4.3, "bond_A": 1.976, "bader_charge_e": -2.18}}}, "r²SCAN": {"a_A": 3.36, "c_A": 4.355}, "PBEsol": {"a_A": 3.361, "c_A": 4.344}, "LDA": {"a_A": 3.333, "c_A": 4.306}, "gap_eV": {"r²SCAN+rVV10": 1.03, "r²SCAN": 1.07, "PBEsol": 0.77, "LDA": 0.68, "HSE06": 1.86}, "last_filled_and_first_empty_levels'_shifts_from_the_wurtzite_phase_eV": {"HSE06": [-0.08, -0.53]}}, "rock salt": {"search": "PET-MAD relaxed 51 starts, of which 51 kept this phase, and r²SCAN+rVV10 refined 2.", "r²SCAN+rVV10": {"a_A": 4.176, "volume_per_cation_site_A3": 18.21, "by_element": {"Al": {"coordination": 5.7, "bond_A": 2.044, "bader_charge_e": 2.53}, "Ta": {"coordination": 5.6, "bond_A": 2.066, "bader_charge_e": 2.64}, "Zn": {"coordination": 5.7, "bond_A": 2.15, "bader_charge_e": 1.19}, "N": {"coordination": 5.7, "bond_A": 2.071, "bader_charge_e": -2.21}}}, "r²SCAN": {"a_A": 4.183}, "PBEsol": {"a_A": 4.181}, "LDA": {"a_A": 4.145}, "gap_eV": {"r²SCAN+rVV10": 1.2, "r²SCAN": 1.24, "PBEsol": 0.86, "LDA": 0.78, "HSE06": 2.03}, "last_filled_and_first_empty_levels'_shifts_from_the_wurtzite_phase_eV": {"HSE06": [-0.1, -0.36]}}, "zinc blende": {"search": "PET-MAD relaxed 51 starts, of which 51 kept this phase, and r²SCAN+rVV10 refined 2.", "r²SCAN+rVV10": {"a_A": 4.477, "volume_per_cation_site_A3": 22.44, "by_element": {"Al": {"coordination": 3.9, "bond_A": 1.89, "bader_charge_e": 2.49}, "Ta": {"coordination": 3.9, "bond_A": 1.939, "bader_charge_e": 2.46}, "Zn": {"coordination": 3.8, "bond_A": 2.024, "bader_charge_e": 1.08}, "N": {"coordination": 3.8, "bond_A": 1.923, "bader_charge_e": -2.14}}}, "r²SCAN": {"a_A": 4.485}, "PBEsol": {"a_A": 4.482}, "LDA": {"a_A": 4.443}, "gap_eV": {"r²SCAN+rVV10": 1.25, "r²SCAN": 1.29, "PBEsol": 0.99, "LDA": 0.92, "HSE06": 2.01}, "last_filled_and_first_empty_levels'_shifts_from_the_wurtzite_phase_eV": {"HSE06": [-0.11, -0.4]}}}, "r²SCAN+rVV10_structure_of_the_wurtzite_phase": {"cell_A": [[9.562, 0.0, 0.0], [0.0, 11.041, 0.0], [0.0, 0.0, 10.152]], "fractional_positions": {"Al": "0.9963 0.0011 0.9908; 0.1666 0.2511 0.9936; 0.9924 0.0020 0.5043; 0.1660 0.2548 0.5000; 0.9926 0.1671 0.7545; 0.1567 0.4199 0.7555; 0.9965 0.6634 0.2478; 0.1685 0.9241 0.2462; 0.9952 0.4920 0.5040; 0.9867 0.6616 0.7512; 0.1600 0.9250 0.7577; 0.3378 0.1662 0.2564; 0.5038 0.4080 0.2521; 0.5044 0.2510 0.4920; 0.3347 0.4869 0.9978; 0.5113 0.7529 0.9911; 0.5023 0.9286 0.2558; 0.5067 0.9177 0.7553; 0.8263 0.2510 0.9900; 0.6629 0.1631 0.2524; 0.6667 0.0011 0.4998; 0.8276 0.2521 0.5045; 0.6717 0.1632 0.7513; 0.8309 0.4161 0.7507; 0.6672 0.4953 0.9931; 0.8288 0.9200 0.2538; 0.6699 0.4939 0.5052; 0.8297 0.7540 0.5029; 0.6732 0.6627 0.7570; 0.8313 0.9179 0.7526", "Ta": "0.9985 0.1689 0.2430; 0.1656 0.7521 0.4883; 0.3340 0.1669 0.7441; 0.3311 0.6649 0.2327; 0.3302 0.6689 0.7642; 0.6728 0.6647 0.2435", "Zn": "0.1600 0.4186 0.2572; 0.9973 0.4975 0.0010; 0.1521 0.7581 0.9941; 0.3375 0.9960 0.0034; 0.5084 0.2496 0.0033; 0.3412 0.0043 0.4971; 0.5112 0.4158 0.7588; 0.3366 0.4842 0.5022; 0.5097 0.7545 0.5040; 0.6685 0.0008 0.0000; 0.8391 0.4178 0.2553; 0.8415 0.7526 0.9885", "N": "0.9979 0.9976 0.1896; 0.1716 0.2399 0.1832; 0.9980 0.1666 0.4385; 0.1556 0.4136 0.4531; 0.9990 0.0041 0.6883; 0.1576 0.2516 0.6900; 0.9993 0.1698 0.9434; 0.1759 0.4091 0.9371; 0.9999 0.5099 0.1960; 0.1589 0.7556 0.2087; 0.9946 0.6658 0.4441; 0.1505 0.9186 0.4356; 0.9965 0.5000 0.6902; 0.1616 0.7576 0.6836; 0.0046 0.6617 0.9264; 0.1583 0.9263 0.9377; 0.3334 0.0015 0.2064; 0.5004 0.2456 0.2063; 0.3298 0.1799 0.4441; 0.5133 0.4141 0.4378; 0.3329 0.9930 0.6994; 0.5068 0.2417 0.6815; 0.3265 0.1712 0.9288; 0.5008 0.4228 0.9514; 0.3429 0.4966 0.1888; 0.5026 0.7589 0.1869; 0.3334 0.6679 0.4248; 0.5107 0.9190 0.4377; 0.3202 0.5088 0.7026; 0.5021 0.7453 0.7029; 0.3425 0.6607 0.9567; 0.5010 0.9070 0.9347; 0.6686 0.0002 0.2038; 0.8277 0.2417 0.1831; 0.6710 0.1658 0.4417; 0.8322 0.4128 0.4535; 0.6672 0.9982 0.6872; 0.8345 0.2483 0.6897; 0.6736 0.1685 0.9307; 0.8230 0.4105 0.9344; 0.6595 0.5002 0.1864; 0.8395 0.7552 0.2031; 0.6789 0.6584 0.4344; 0.8346 0.9172 0.4428; 0.6766 0.5068 0.6878; 0.8299 0.7521 0.6875; 0.6633 0.6601 0.9435; 0.8424 0.9223 0.9324"}}, "run_times": ["one phase's search with PET-MAD, and its r²SCAN+rVV10 relaxations in our DFT code, 6 runs (96 atoms): 119 to 303 s each on 8 vCPUs (AMD EPYC, Intel Xeon).", "one route's r²SCAN+rVV10 relaxations and elastic bands in our DFT code, with starts and steps from PET-MAD (96 atoms): 1,044 s on 8 vCPUs (Intel Xeon).", "r²SCAN+rVV10 single points in our DFT code, with a search for lower electronic states and Bader charges (96 atoms): 635 s on 8 vCPUs (AMD EPYC).", "the phases, bands and saddle relaxed again in r²SCAN, in our DFT code, with steps from PET-MAD (96 atoms): 496 s on 8 vCPUs (AMD EPYC).", "r²SCAN single points in our DFT code, with a search for lower electronic states (96 atoms): 230 s on 8 vCPUs (AMD EPYC).", "the phases, bands and saddle relaxed again in PBEsol, in our DFT code, with steps from PET-MAD (96 atoms): 567 s on 8 vCPUs (Intel Xeon).", "PBEsol single points in our DFT code, with a search for lower electronic states (96 atoms): 97 s on 8 vCPUs (Intel Xeon).", "the phases, bands and saddle relaxed again in LDA, in our DFT code, with steps from PET-MAD (96 atoms): 528 s on 8 vCPUs (AMD EPYC).", "LDA single points in our DFT code, with a search for lower electronic states (96 atoms): 369 s on 8 vCPUs (Intel Xeon).", "HSE06 single points in our DFT code, with a search for lower electronic states (96 atoms): 4,328 s on 16 vCPUs (Intel Xeon)."]}